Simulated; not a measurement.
{"series": "Loss of an alkene from OiPr in M(MeCp)(OiPr)3, in the gas", "what_changes": "the central atom, M", "about": "These values are gathered from the members' own records, and the series may have further members that aren't given here. A pair of members is compared in the methods that have both. The methods disagree on it if two put it in opposite orders, each by more than any stated margin, and it's otherwise too close to tell if one is within that margin. Signs are counted likewise. A percentage is null where the mean size is within the margin. Agreement between methods doesn't show that they're right.", "quantities": [{"quantity": "the reaction's enthalpy at 298 K, in kJ/mol", "methods_and_checks": ["Single points, in Gaussian bases, on PBE0-D3(BJ) structures, with shared vibrational and spin–orbit terms. CCSD(T) is in a triple-zeta basis, with MP2's correction to quadruple zeta. A member may never have been made. The check that follows covers only the members that are marked as within it. On 16 measured enthalpies of reductive elimination (of H2, CH4, SiH4 or a halogen, mostly from groups 13 and 14), ωB97M-V is off by a mean of 11 kJ/mol (3.7%), and passes the marks that were set beforehand."], "members": [{"member": "Ti(MeCp)(OiPr)3", "ωB97M-V": 73.6, "PBE0-D3(BJ)": 82.5, "r²SCAN-D4": 77.4, "ωB97M(2)": 78.1}, {"member": "Zr(MeCp)(OiPr)3", "ωB97M-V": 71.6, "PBE0-D3(BJ)": 81.8, "r²SCAN-D4": 75.7, "ωB97M(2)": 75.6}, {"member": "Hf(MeCp)(OiPr)3", "ωB97M-V": 70.8, "PBE0-D3(BJ)": 80.0, "r²SCAN-D4": 73.8, "ωB97M(2)": 74.8}], "agreement": {"margin": 4.0, "all methods": {"on_each_member's_sign": {"agree": 3, "disagree": 0}, "on_each_pair's_order": {"agree": 0, "disagree": 0, "too_close_to_tell": 3}}, "PBE0-D3(BJ) against ωB97M-V": {"on_each_member's_sign": {"agree": 3, "disagree": 0}, "on_each_pair's_order": {"agree": 0, "disagree": 0, "too_close_to_tell": 3}, "mean_difference": 9.43, "mean_absolute_difference_as_percent_of_the_mean_size": 13.1, "mean_absolute_difference_in_changes_between_members_as_percent_of_their_mean_size": null}, "r²SCAN-D4 against ωB97M-V": {"on_each_member's_sign": {"agree": 3, "disagree": 0}, "on_each_pair's_order": {"agree": 0, "disagree": 0, "too_close_to_tell": 3}, "mean_difference": 3.63, "mean_absolute_difference_as_percent_of_the_mean_size": 5.0, "mean_absolute_difference_in_changes_between_members_as_percent_of_their_mean_size": null}, "ωB97M(2) against ωB97M-V": {"on_each_member's_sign": {"agree": 3, "disagree": 0}, "on_each_pair's_order": {"agree": 0, "disagree": 0, "too_close_to_tell": 3}, "mean_difference": 4.17, "mean_absolute_difference_as_percent_of_the_mean_size": 5.8, "mean_absolute_difference_in_changes_between_members_as_percent_of_their_mean_size": null}}}, {"quantity": "the saddle point's enthalpy over the separate reactants at 298 K, in kJ/mol", "methods_and_checks": ["Single points, in Gaussian bases, on PBE0-D3(BJ) structures, with shared vibrational and spin–orbit terms. CCSD(T) is in a triple-zeta basis, with MP2's correction to quadruple zeta. A member may never have been made. The check that follows covers only the members that are marked as within it. A check on 9 measured activation energies (of β-hydride elimination from alkyls of B, Al and Ga, and of the decay of SiH4, Si2H6 and GeH4) missed its marks, as only 5 gave a saddle in PBE0. With ωB97M-V added for such saddles, 9 of the same cases give one, and ωB97M-V is off by a mean of 10 kJ/mol (6.3%), and most on Si2H6, whose saddle lies under its products. Its changes between like molecules are 83% off, and too few are clear for a verdict."], "members": [{"member": "Ti(MeCp)(OiPr)3", "ωB97M-V": 248.9, "PBE0-D3(BJ)": 243.6, "r²SCAN-D4": 227.7, "ωB97M(2)": 244.6}, {"member": "Zr(MeCp)(OiPr)3", "ωB97M-V": 264.2, "PBE0-D3(BJ)": 258.2, "r²SCAN-D4": 240.4, "ωB97M(2)": 262.4}, {"member": "Hf(MeCp)(OiPr)3", "ωB97M-V": 263.0, "PBE0-D3(BJ)": 257.3, "r²SCAN-D4": 239.4, "ωB97M(2)": 260.6}], "agreement": {"margin": 4.0, "all methods": {"on_each_member's_sign": {"agree": 3, "disagree": 0}, "on_each_pair's_order": {"agree": 2, "disagree": 0, "too_close_to_tell": 1}}, "PBE0-D3(BJ) against ωB97M-V": {"on_each_member's_sign": {"agree": 3, "disagree": 0}, "on_each_pair's_order": {"agree": 2, "disagree": 0, "too_close_to_tell": 1}, "mean_difference": -5.67, "mean_absolute_difference_as_percent_of_the_mean_size": 2.2, "mean_absolute_difference_in_changes_between_members_as_percent_of_their_mean_size": 4.6}, "r²SCAN-D4 against ωB97M-V": {"on_each_member's_sign": {"agree": 3, "disagree": 0}, "on_each_pair's_order": {"agree": 2, "disagree": 0, "too_close_to_tell": 1}, "mean_difference": -22.9, "mean_absolute_difference_as_percent_of_the_mean_size": 8.8, "mean_absolute_difference_in_changes_between_members_as_percent_of_their_mean_size": 17.0}, "ωB97M(2) against ωB97M-V": {"on_each_member's_sign": {"agree": 3, "disagree": 0}, "on_each_pair's_order": {"agree": 2, "disagree": 0, "too_close_to_tell": 1}, "mean_difference": -2.83, "mean_absolute_difference_as_percent_of_the_mean_size": 1.1, "mean_absolute_difference_in_changes_between_members_as_percent_of_their_mean_size": 16.3}}}]}